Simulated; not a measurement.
{"material": "amorphous HfO₂", "defect": "La in place of Hf", "method": "These results are calculated by density functional theory, in the hybrid HSE06 unless a key names another functional. The film is modelled by 6 periodic cells, with no surface, which were chosen from 12 for a low energy and a wide gap. First the learned potential PET-MAD-S 1.6 quenched them from the melt at about 70 K/ps, with springs to keep hot anions from pairing. r²SCAN then aged each by keeping whichever of over 100 local disturbances lowered it, and r²SCAN+rVV10 relaxed it to zero stress. Plain r²SCAN then relaxed its atoms once more. Each site is a random Hf atom of a cell. The film only relaxes about the defect, and isn't melted or annealed with it, so an impurity that was there during growth may be bonded otherwise. Our plane-wave PAW DFT code relaxed each charge at fixed volume and spin, first in r²SCAN (500 eV) from distorted starts and from the neighbouring charges' structures, and then in HSE06 (450 eV) from the best of those, at Γ. Spin–orbit coupling and zero-point motion are left out. Charged cells have Kumagai and Oba's correction, and vertical levels that of Gake et al., both in our own code, with the film's dielectric constants from perturbation theory in r²SCAN, at Γ in one to three of its cells.", "known_error": "In our tests, mostly on vacancies, H and main-group guests in oxides and nitrides, a site's thermodynamic level in HSE06 moved by 0.05 eV in VASP at the same structures (root mean square), by 0.2 in a cell four times as large, and by 0.2 with 60% more starts, which moved a mean of six sites by 0.1. Most hardly moved, and a few by 1 eV or more. Those starts moved HSE06's vertical levels by 0.4 eV, and formation energies in both HSE06 and r²SCAN by 0.2, apart from two sites in Si₃N₄. Where we compared them, HSE06's gaps of such cells lay from about 1.5 eV under measured ones (SiO₂ and AlN) to about 1 over (Nb₂O₅), so whether a level near an edge is in a real film's gap isn't settled.", "check_against_measurements": "In HSE06, eleven vertical levels in amorphous oxides were 0.9 eV from measured absorption, photoemission and detrapping energies (root mean square), which misses our bar of 0.6, though an absorption also has the attraction that these leave out. The error in a change was 1.2 eV, against 2.1 for predicting none. HSE06's thermodynamic levels in two silicate glasses failed against redox potentials in melts: under 80% of pairs were in order, and changes were worse than predicting none. A melt compensates each charge and these cells don't, and the errors follow the defect's charge, by about 1 eV for each unit.", "definitions": "A level is the Fermi level at which two relaxed charges are equal in energy, whatever barrier lies between them. A vertical level keeps the atoms of its first charge, and has no attraction between electron and hole. Each method's edges are its own highest filled and lowest empty levels of the same cell with nothing added. They can be tail states, and they and the film's own traps can lie on the miscoordinated atoms that a fast quench leaves. U is the level at which a charge gains an electron less that at which it loses one. It is given only at sites where every carrier is on or beside the defect, and the spin on the La changes in both steps with no bond between anions made or broken, so its mean needn't be the difference of the mean levels. A carrier counts as spread if under about half of it lies in a sphere of 15 atoms' volume. So small a cell can't hold a shallow, hydrogen-like state. A state with no unpaired electron is spin-restricted. Each method has its own state of each charge, which is the lowest that it found, except that one with a spread carrier has to be 0.7 eV lower to count, and one with a carrier trapped elsewhere 0.5 eV. Charges that weren't tried can be lower, as the film itself can trap further carriers. A bond is any contact within 0.45 Å of the covalent radii's sum that no third atom bridges at over 80°. Formation energies have the Fermi level at the method's own valence edge, and exchange atoms with double hcp La and hcp Hf. They leave out what the glass itself gained, where undoing the defect shows a gain. If the La held all the change, its formal valence would be the charge plus 4. An atom's spin or share is that in its Voronoi cell.", "charges_tried": ["0", "−1"], "site": "2 of 6", "place_angstrom": [9.3, 11.17, 10.78], "bonds_of_the_Hf_that_was_there_in_r2scan": "O at 1.97, O at 2.07, O at 2.10, O at 2.15, O at 2.24, O at 2.27, O at 2.37 Å", "the_host_cells_atoms_by_number_of_bonds_in_r2scan": {"Hf": {"6": 9, "7": 20, "8": 6, "9": 1}, "O": {"2": 1, "3": 37, "4": 32, "5": 2}}, "structure_before_relaxing_made_from_the_r2scan_host": {"lattice_angstrom": [[10.716, 0.198, -0.135], [0.195, 10.856, 0.181], [-0.131, 0.181, 10.721]], "positions_angstrom": {"Hf1": [1.67, 3.96, 5.41], "Hf2": [6.84, 9.04, 3.73], "Hf3": [1.4, 0.49, 5.13], "Hf4": [10.37, 1.7, 2.47], "Hf5": [6.75, 5.89, 2.44], "Hf6": [5.94, 1.47, 8.75], "Hf7": [10.06, 5.91, 7.61], "Hf8": [9.34, 3.9, 4.69], "Hf9": [2.89, 4.46, 9.14], "Hf10": [5.9, 4.32, 7.35], "Hf11": [5.94, 4.17, 10.67], "Hf12": [2.96, 1.64, 7.52], "Hf13": [10.06, 9.2, 4.92], "Hf14": [5.26, 6.97, 9.06], "Hf15": [3.14, 9.58, 9.57], "Hf16": [7.66, 6.71, 5.67], "Hf17": [6.6, 9.41, 0.5], "Hf18": [2.44, 4.19, 1.81], "Hf19": [4.82, 9.37, 6.46], "Hf20": [9.97, 4.2, 0.06], "Hf21": [1.61, 8.99, 2.24], "Hf22": [10.19, 6.52, 2.88], "Hf23": [7.77, 9.19, 8.01], "Hf24": [6.88, 1.93, 2.2], "Hf25": [0.23, 10.12, 8.13], "Hf26": [4.4, 6.13, 4.87], "Hf27": [4.11, 7.13, 1.28], "Hf28": [2.0, 7.46, 6.84], "Hf29": [1.72, 1.21, 0.14], "Hf30": [8.98, 7.84, 10.76], "Hf31": [9.47, 2.66, 7.6], "Hf32": [4.57, 2.64, 4.63], "Hf33": [1.31, 6.86, 10.36], "Hf34": [4.22, 10.75, 2.73], "Hf35": [7.54, 0.67, 5.51], "O36": [5.91, 6.32, 6.53], "O37": [1.08, 9.46, 6.24], "O38": [8.3, 10.36, 4.19], "O39": [10.89, 7.74, 1.1], "O40": [1.42, 5.94, 8.25], "O41": [3.9, 3.96, 0.49], "O42": [8.36, 4.91, 6.44], "O43": [4.77, 8.72, 10.52], "O44": [1.63, 2.27, 1.87], "O45": [2.92, 12.92, 5.52], "O46": [9.86, 4.17, 8.78], "O47": [5.77, 6.01, 0.48], "O48": [3.08, 4.05, 3.8], "O49": [10.38, 2.18, 0.23], "O50": [2.34, 2.45, 9.4], "O51": [8.77, 2.79, 3.06], "O52": [10.02, 6.48, 9.68], "O53": [5.26, 10.09, 4.49], "O54": [4.22, 5.5, 7.98], "O55": [8.57, 6.46, 1.55], "O56": [6.48, 1.84, 4.32], "O57": [3.57, 8.38, 7.98], "O58": [6.67, 10.97, 7.29], "O59": [7.33, 10.84, 9.79], "O60": [0.13, 5.08, 4.43], "O61": [7.0, 8.8, 5.87], "O62": [0.42, 2.4, 4.34], "O63": [8.83, 2.14, 5.75], "O64": [1.35, 4.74, 10.56], "O65": [10.68, 10.97, 4.02], "O66": [6.36, 8.0, 1.96], "O67": [7.37, 2.75, 7.96], "O68": [8.59, 9.35, 1.06], "O69": [3.64, 8.67, 2.54], "O70": [2.53, 3.62, 7.25], "O71": [4.54, 1.8, 2.78], "O72": [8.55, 0.98, 1.52], "O73": [10.65, 4.05, 6.44], "O74": [2.51, 5.83, 5.66], "O75": [3.22, 0.0, 0.67], "O76": [6.55, 5.36, 8.98], "O77": [4.63, 5.95, 2.85], "O78": [8.79, 7.82, 4.11], "O79": [1.26, 8.44, 8.75], "O80": [4.18, 0.38, 8.78], "O81": [0.54, 10.55, 1.32], "O82": [3.32, 10.74, 6.54], "O83": [2.19, -0.24, 3.37], "O84": [8.21, 5.38, 3.88], "O85": [5.37, 4.34, 5.25], "O86": [2.31, 6.24, 1.68], "O87": [6.34, 3.89, 2.11], "O88": [6.27, 7.04, 4.18], "O89": [4.9, 2.24, 6.76], "O90": [5.87, 8.63, 8.04], "O91": [10.81, 4.87, 1.8], "O92": [6.27, 1.91, 0.17], "O93": [0.72, 1.14, 7.0], "O94": [8.09, 4.01, 0.23], "O95": [6.27, 10.57, 2.16], "O96": [10.72, 7.36, 6.23], "O97": [2.37, 8.43, 0.4], "O98": [3.75, 7.97, 5.53], "O99": [9.25, 10.14, 6.7], "O100": [8.51, 7.34, 7.49], "O101": [0.61, 8.02, 3.7], "O102": [9.55, 9.42, 9.36], "O103": [4.92, 3.32, 8.99], "O104": [7.22, 8.08, 9.89], "O105": [3.35, 6.57, 10.04], "O106": [1.63, 10.9, 9.43], "O107": [9.58, 1.03, 8.72], "La108": [9.3, 11.17, 10.78]}}, "gap_in_hse06_ev": 5.43, "gap_in_r2scan_ev": 4.33, "levels": [{"charges": "0/−1", "above_valence_edge_in_hse06_ev": 1.19, "below_conduction_edge_in_hse06_ev": 4.25, "above_valence_edge_in_r2scan_ev": 0.59, "notes_on_hse06": ["Here a carrier lies mainly on the film's atoms beyond the defect's first neighbours at charge 0, in a trap that the film has anyway or that the defect made."]}], "states_in_hse06": [{"charge": "0", "unpaired_electrons": 1, "carriers": "some trapped elsewhere in the film", "lowest_of_the_charges_tried_at_fermi_levels": "below 1.19 eV", "formation_energy_in_r2scan_ev": 2.26, "bonds_of_the_added_La": "O at 2.33, O at 2.39, O at 2.40, O at 2.43, O at 2.47, O at 2.59, O at 2.65, O at 2.83 Å", "atoms_with_most_spin": [{"atom": "O51", "spin": 0.53, "from_the_added_atom_angstrom": 4.1, "bonds": "Hf at 2.11, Hf at 2.19, Hf at 2.43 Å"}, {"atom": "O91", "spin": 0.4, "from_the_added_atom_angstrom": 5.3, "bonds": "Hf at 2.09, Hf at 2.10, Hf at 2.33 Å"}], "other_minima": [{"uncorrected_energy_over_this_in_hse06_ev": 0.22, "unpaired_electrons": 1}, {"uncorrected_energy_over_this_in_hse06_ev": 0.44, "unpaired_electrons": 1}], "unpaired_electrons_tried_in_either_method": [1], "starts": {"HSE06": 4, "r²SCAN": 9}, "largest_force_ev_per_angstrom": 0.043, "relaxed_positions_of_atoms_that_moved_over_0.15_angstrom": {"Hf4": [10.58, 1.74, 2.51], "Hf6": [5.84, 1.4, 8.59], "Hf10": [5.75, 4.31, 7.33], "Hf24": [6.6, 1.83, 2.14], "Hf31": [9.24, 2.9, 7.55], "O49": [10.51, 2.3, 0.25], "O51": [9.59, 3.6, 2.49], "O58": [6.63, 10.96, 7.12], "O59": [7.06, 10.67, 9.58], "O63": [8.84, 2.23, 5.62], "O67": [7.24, 2.8, 7.89], "O68": [8.43, 9.36, 1.12], "O72": [8.55, 1.4, 2.11], "O81": [0.61, 10.72, 1.53], "O82": [3.44, 10.77, 6.43], "O84": [8.07, 5.29, 3.95], "O91": [11.02, 5.03, 1.82], "O92": [6.43, 1.79, 0.06], "O93": [0.93, 1.06, 7.05], "O94": [8.1, 3.94, 0.05], "O106": [1.46, 10.88, 9.59], "O107": [9.49, 1.16, 8.42], "La108": [9.02, 11.57, 10.79]}}, {"charge": "−1", "unpaired_electrons": 0, "lowest_of_the_charges_tried_at_fermi_levels": "above 1.19 eV", "formation_energy_in_r2scan_ev": 2.85, "correction_included_in_hse06_ev": 0.09, "bonds_of_the_added_La": "O at 2.21, O at 2.32, O at 2.41, O at 2.45, O at 2.49, O at 2.51, O at 2.53, O at 3.10, O at 3.14 Å", "unpaired_electrons_tried_in_either_method": [0], "starts": {"HSE06": 1, "r²SCAN": 8}, "largest_force_ev_per_angstrom": 0.034, "relaxed_positions_of_atoms_that_moved_over_0.15_angstrom": {"Hf10": [5.74, 4.31, 7.35], "Hf31": [9.2, 2.9, 7.58], "O49": [10.46, 2.34, 0.35], "O51": [8.83, 2.96, 3.01], "O57": [3.49, 8.58, 7.94], "O59": [7.08, 10.66, 9.62], "O67": [7.21, 2.8, 7.96], "O68": [8.44, 9.27, 1.12], "O72": [8.61, 0.93, 1.88], "O81": [0.68, 10.71, 1.57], "O82": [3.49, 10.83, 6.39], "O92": [6.43, 1.84, 0.12], "O93": [1.01, 1.01, 7.06], "O106": [1.38, 10.86, 9.68], "O107": [9.5, 1.14, 8.35], "La108": [9.2, 11.39, 10.72]}}]}